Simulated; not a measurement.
{"defect": "a vacancy of O", "passivant": "2 F", "place": "2.2 Å into the amorphous InGaZnO₄ from interface 2, amorphous InGaZnO₄ over amorphous SiO₂", "stack": "amorphous SiO₂ on amorphous InGaZnO₄", "series": ["the passivants of one O vacancy (at O134, a vacancy of O) in a stack of amorphous SiO₂ on amorphous InGaZnO₄, by the passivant", "2 F at the O vacancy of amorphous InGaZnO₄ in a stack of amorphous SiO₂ on amorphous InGaZnO₄, by its depth at interface 2, amorphous InGaZnO₄ over amorphous SiO₂"], "model": "The clean cell has 245 atoms and is 11.0 × 11.0 Å in the plane. It repeats 14 Å of amorphous InGaZnO₄ and 12 Å of amorphous SiO₂, with no vacuum. The periodic stack has 14 Å of amorphous InGaZnO₄ and 12 Å of amorphous SiO₂, with two abrupt interfaces and no hydrogen. Both glasses were melted and quenched together, with walls to keep their cations from mixing, on the learned potential NEP89, and then annealed on the learned potential PET-MAD, while a restraint kept the layers from polarising along the normal. This one was chosen from 8 that r²SCAN relaxed, by their energies, gaps, built-in fields and odd coordinations. r²SCAN aged it by keeping whichever of 644 local disturbances lowered it, and relaxed its atoms and its period at a fixed area. The disorder of so small a cell leaves a built-in field of about 0.6 V/nm in the amorphous SiO₂, in r²SCAN. It is one model of many possible local structures.", "method": "Plane-wave PAW DFT in our DFT code, with waves that fade out about a cutoff of 510 eV and end at 561, the one k-point (¼, ¼, ¼) and 0.01 eV of Gaussian smearing. The meta-GGA r²SCAN and the screened hybrid HSE06 each relaxed all the atoms, at a fixed lattice. The learned potential PET-MAD, which knows no charge, relaxed 58 starts of the bare defect and 64 with the passivant, and proposed their forms. Rough neutral single points, and then the relaxed states' orbitals, suggested which charges could be stable with the Fermi level between about -0.3 and 2.9 eV on HSE06's scale below. No charge past ±4 was tried, nor past ±2 in a cell that differs from the clean one only by an O atom or an added H. r²SCAN relaxed the likeliest forms, and any that were built by rule, with the charge +2, +1, 0 or −1 when bare and 0 with the passivant. In each charge that the bare defect or the passivated one held, it also relaxed any new form among the lowest two that another learned potential found from those forms and 32 or more distortions. For the bare and the passivated defect that search had two rounds, whose starts and forms are counted together, repeats included. The second had more and other distortions, and handed up to twice as many forms to r²SCAN. In the end, in the model of the images, one Gaussian and its dipole were replaced, unless that gave a lower energy, by three Gaussian charges of either sign, at the defect's centre and 4 Å above and below it, which add up to its own and are fitted to the far atoms' potential. The forms were then ranked again. HSE06 relaxed the lowest of them, and further starts. Each charge's lowest state was then solved again with a free spin and a search for lower electronic states. A charge counts only if it stays at the defect, and its periodic images are removed by this study's own solution of Komsa and Pasquarello's model for layered dielectrics. The single points are only of the charges that HSE06 holds. So small a cell can't show a shallow level. A layer's band edges are calculated apart, in the same functional on a k-mesh, and lined up by the potential at its inner atoms. They are the bulk material's, and lack a thin layer's confinement, though a monolayer's are those of the lone sheet. A crystal's have r²SCAN's shift from spin–orbit coupling, which nothing else has, and a glass's lie in the tails of its bands. No energy has vibrations or temperature.", "known_errors": "Against 10 measured activation energies of H₂'s reaction with dangling bonds and of the H's loss, with zero-point terms, HSE06 was 0.35 eV off on average (16% of their size). That missed our marks, but beat predicting no change between like cases. The others' mean misses were: HISS 0.36 eV (17%), r²SCAN 0.39 eV (18%). At the Si and Ge of a channel, its barriers counted from H₂ in the gas were on average 0.33 eV too low (21%), and its energies to free an H atom 0.48 eV too high (18%). Some of the measured barriers count from H₂ dissolved in the oxide, which could move that first error by 0.1 eV (6%) either way. Those are all in Si, SiGe, SiC or SiO₂, and no other material's, passivant's or step's energy was checked. r²SCAN's anharmonic X–H stretches were on average 2.6% from 12 measured ones, some of them on free surfaces. That failed our check, as it did no better between like cases than predicting no change. Against 10 measured levels of dangling bonds at Si and SiC under SiO₂, HSE06 was 0.58 eV off on average (28% of the gap). That failed our check, as it did no better between like cases than predicting no change. On Si its +1/0 levels were on average 0.31 eV too low (28%), and its 0/−1 levels 0.13 eV too high (12%). On SiC those of a C adatom over a second-layer C, which may not be the measured centre, were 2.01 eV too high (62%). Against 46 measured levels of main-group defects in bulk crystals, placed in the middle of such stacks' channels, HSE06 gave a value for 43, and was 0.13 eV off on average (7% of the gap). That missed our marks, but beat predicting no change between like cases. Against 24 measured levels of transition metals placed likewise, HSE06 was 0.18 eV off on average (13% of the gap). That passed our check. Against 9 measured levels in insulators, which are less surely assigned, HSE06 gave a value for 7, and was 0.54 eV off on average (8% of the insulator's calculated gap), mostly too low. That missed our marks, but beat predicting no change between like cases. Against 36 measured valence offsets at insulators, HSE06 was 0.73 eV off on average (36% of their size), mostly too low. That missed our marks, but beat predicting no change between like cases. HSE06's isotropic hyperfine couplings were a median of 22% from 9 measured ones. That missed our marks, but beat predicting no change between like cases. This stack's HSE06 barrier for holes from amorphous InGaZnO₄ into amorphous SiO₂, as a mean over its interfaces, is 0.81 eV (51%) under one laboratory's measurement. A 4×4 k-mesh moved r²SCAN's formation energies of seven defects by up to 0.03 eV (about 1%) in a stack on Si that is 12 Å wide, and a Si vacancy's by 0.18 eV (about 5%) in one of 11 Å. The search for forms had one round unless the method says two, and it can miss a lower one, above all in a glass. After one round, a harder search put some charge over 0.1 eV lower in r²SCAN in 18 of 70 random defects, by 0.55 eV on average (19% of those formation energies) and up to 1.3. After two, a third round did so in 8 of 50 others, by 0.47 eV on average (23% of those formation energies) and up to 1.0. A state with fewer than two unpaired electrons had our DFT code's light search for lower electronic states, and its standard one lowered none of 180 such states. In 139 defects, VASP's r²SCAN levels on the same structures differed by 0.02 eV on average (0.8% of the first layer's HSE06 gap). In 73 cases drawn at random, a wider search from another seed found a passivated form over 0.1 eV lower in r²SCAN for 21, by up to 3.44 eV (74% of its binding energy). In 69 cases, VASP's r²SCAN binding energy on the same structures differed by 0.03 eV on average (0.5%).", "notes": ["The lone interstitial: In HSE06's charge −1 it brings the new bonds Ga4–O225, In37–F246, Zn45–O140, Zn47–O231, Zn48–O114 and Zn48–F246. Charge +1 is lower in part of the gap, with holes in a new bond between two of the stack's anions beside the F. At the valence edge only the ion is used, since such a glass can trap holes in that way by itself.", "Where a charge has rebonded, that goes into its binding and reaction energies too.", "Bare: In HSE06's charge +2 every held start rebonded, so that the defect left the site at which it was made, or spread into the glass. A level to a charge that stayed includes that rearrangement, which needn't be undone when the carrier returns.", "Bare: In charge +2 the atoms ended in different forms in HSE06 and r²SCAN, so part of their difference is one of structure.", "Bare: In HSE06 the far atoms' potential fits the model of charge +2 poorly, so its correction is less sure.", "Bare: No vacancy was annealed. An ionic glass can close up around an ionised one, so charge +2 may reach lower forms, which would raise its levels. In two bulk cells of amorphous IGZO, anneals gained 0.5 to 0.9 eV, though much of that may have been the glass's own ageing.", "Bare: A level within about 1 eV of an edge of amorphous InGaZnO₄ may be that of a carrier which the glass traps by itself, beside the defect.", "Bare: At a level outside the gap of amorphous InGaZnO₄, one of the two charges would in time give its carrier to those bands. It stays at the defect here, since this thin cell's gap is wider or its own atoms hold it.", "With the passivant: In charge 0 the atoms ended in different forms in HSE06 and r²SCAN, so part of their difference is one of structure.", "With the passivant: No other charge was run, as no form had an orbital at the defect that could take one in that range. This cell can't show a shallow level.", "Bare: In HSE06's charge +2 the atoms that have moved or rebonded reach nearly or right across the cell, so that form may need its own periodic images. "], "conventions": "Edges, levels and orbitals count from each functional's own valence edge of amorphous InGaZnO₄, where that layer comes nearest to the bare defect, though a lone interstitial inside that layer counts from the edge at its own place. A built-in field makes that edge vary with depth, which moves any energy that changes the charge. A binding energy is what it takes to remove the passivant, and a reaction energy is negative where passivation gives energy off. An energy at an edge or at mid-gap has the Fermi level there in amorphous InGaZnO₄, and each defect in its lowest held charge. Atoms keep their numbers in the clean stack, added ones follow those, and z runs across the layers. Each near atom is at its periodic image nearest the defect, so a bond may cross the cell's edge. An IAO charge is an atom's charge in our DFT code's intrinsic atomic orbitals.", "band_edges_eV": {"HSE06": {"amorphous InGaZnO₄": {"valence": 0.0, "conduction": 2.62}, "amorphous SiO₂": {"valence": -1.17, "conduction": 6.31}}, "HISS": {"amorphous InGaZnO₄": {"valence": 0.0, "conduction": 3.55}, "amorphous SiO₂": {"valence": -1.33, "conduction": 7.21}}, "TASK": {"amorphous InGaZnO₄": {"valence": 0.0, "conduction": 2.47}, "amorphous SiO₂": {"valence": -1.39, "conduction": 7.11}}, "r²SCAN": {"amorphous InGaZnO₄": {"valence": 0.0, "conduction": 1.51}, "amorphous SiO₂": {"valence": -1.18, "conduction": 5.18}}}, "binding_energy_eV": {"against 2 free F atoms": {"with both in charge 0": {"HSE06": 9.0, "HISS": 9.4, "r²SCAN": 9.55}, "at the valence edge": {"HSE06": 3.84, "HISS": 3.05, "r²SCAN": 6.56}, "at mid-gap": {"HSE06": 6.46, "HISS": 6.6, "r²SCAN": 8.07}, "at the conduction edge": {"HSE06": 9.0, "HISS": 9.4, "r²SCAN": 9.55}}, "against 2 separate atoms of interstitial F, as found at one place 5.1 Å into the amorphous InGaZnO₄": {"at the valence edge, with that as the fluoride ion": {"HSE06": 2.58, "r²SCAN": 2.68}, "at mid-gap, with that as the fluoride ion": {"HSE06": 2.58, "r²SCAN": 2.68}, "at the conduction edge, with that as the fluoride ion": {"HSE06": 2.49, "r²SCAN": 2.64}, "at mid-gap, with that in its lowest charge, which in HSE06 is +1": {"HSE06": 1.77, "r²SCAN": 2.68}}}, "reaction_energy_at_mid-gap_eV": {"exchanging atoms with F₂ molecules": {"HSE06": -4.91, "HISS": -5.3, "r²SCAN": -6.36}, "from 2 HF, giving off H₂": {"HSE06": 0.9, "HISS": 0.78, "r²SCAN": -0.73}}, "effect on the gap of amorphous InGaZnO₄": {"bare, it has a deep level in the gap, with a charge that has rebonded; with the passivant, it is neutral across the gap": ["HSE06", "HISS"], "bare, it has a deep level in the gap; with the passivant, it is neutral across the gap": ["r²SCAN"]}, "lowest_held_charges_as_the_Fermi_level_rises_through_that_gap": {"bare": {"HSE06": ["+2", "0"], "HISS": ["+2", "0"], "TASK": ["+2", "0"], "r²SCAN": ["+2", "0"]}, "passivated": {"HSE06": ["0"], "HISS": ["0"], "r²SCAN": ["0"]}}, "charge_transition_levels_eV": {"bare": {"+2/+1, which are never the lowest together in HSE06": {"HSE06": 3.1, "HISS": 3.65, "TASK": 2.39, "r²SCAN": 1.87}, "+2/0": {"HSE06": 2.58, "HISS": 3.17, "TASK": 1.87, "r²SCAN": 1.49}, "+1/0, which are never the lowest together in HSE06": {"HSE06": 2.06, "HISS": 2.7, "TASK": 1.35, "r²SCAN": 1.12}}, "passivated": "No deep level was found."}, "agreement_of_the_functionals": {"spread_of_the_binding_energy_at_mid-gap": "1.61 eV, or 25% of HSE06's binding energy", "all_give_the_reaction_with_the_elements_one_sign": true, "all_give_one_effect_on_the_gap": false}, "bare_at_mid-gap_in_HSE06": [{"charge": "+2", "net_spin_moment_mu_B": 0, "atoms": [{"atom": "Ga15", "bonds_angstrom": {"O95": 1.836, "O227": 1.853, "O218": 1.903, "O75": 1.967}, "bond_angles_degrees": [96.8, 98.5, 106.2, 107.4, 116.6, 132.0], "iao_charge": 1.01, "iao_charge_in_the_clean_stack": 1.02}, {"atom": "Zn44", "bonds_angstrom": {"O133": 1.904, "O232": 1.923, "O225": 2.085}, "bond_angles_degrees": [87.1, 95.2, 129.5], "iao_charge": 1.51, "iao_charge_in_the_clean_stack": 1.51}, {"atom": "Zn43", "bonds_angstrom": {"O211": 1.876, "O138": 1.978, "O218": 2.073, "O232": 2.083}, "bond_angles_degrees": [81.4, 102.0, 103.7, 106.1, 107.9, 148.9], "iao_charge": 1.53, "iao_charge_in_the_clean_stack": 1.53}, {"atom": "Ga4", "bonds_angstrom": {"O237": 1.805, "O74": 1.855, "O234": 1.857, "O121": 1.864}, "bond_angles_degrees": [92.3, 96.8, 103.6, 113.9, 122.4, 128.7], "iao_charge": 1.09, "iao_charge_in_the_clean_stack": 1.07}, {"atom": "O79", "bonds_angstrom": {"Ga9": 1.818, "In32": 2.051, "In26": 2.128}, "bond_angles_degrees": [100.9, 121.8, 137.1], "iao_charge": -0.81, "iao_charge_in_the_clean_stack": -0.79}, {"atom": "Ga9", "bonds_angstrom": {"O79": 1.818, "O188": 1.853, "O203": 1.863, "O121": 1.924}, "bond_angles_degrees": [93.3, 98.0, 100.0, 106.5, 117.0, 142.6], "iao_charge": 1.08, "iao_charge_in_the_clean_stack": 1.08}, {"atom": "O221", "bonds_angstrom": {"Ga5": 1.857, "Zn58": 2.028, "Zn46": 2.084, "In27": 2.212}, "bond_angles_degrees": [88.1, 90.5, 107.2, 116.6, 116.9, 123.8], "iao_charge": -1.02, "iao_charge_in_the_clean_stack": -0.92}, {"atom": "Ga17", "bonds_angstrom": {"O189": 1.82, "O108": 1.833, "O140": 1.87, "O114": 1.909}, "bond_angles_degrees": [88.8, 106.7, 107.8, 113.0, 114.5, 121.6], "iao_charge": 1.07, "iao_charge_in_the_clean_stack": 1.08}], "distances_across_the_defect_angstrom": {"Ga15–Zn43": 3.14, "Zn44–Zn43": 3.33, "Ga15–Zn44": 4.0}, "new_bonds_angstrom": {"Ga15–O75": 1.97, "Zn42–O124": 2.19, "Zn43–O218": 2.07, "Zn43–O232": 2.08, "Zn44–O225": 2.09, "Zn46–O73": 1.99, "Zn46–O78": 2.16, "Zn46–O221": 2.08, "Zn51–O213": 2.02, "Zn55–O189": 2.16, "Zn58–O70": 2.26, "Zn58–O83": 2.11, "Zn58–O188": 2.05}, "broken_bonds_angstrom": {"Ga4–O79": 2.81, "Ga9–O221": 2.69, "Ga17–O181": 2.6, "In24–O114": 2.83, "In27–O232": 3.83, "In31–O237": 3.36, "Zn42–O75": 2.7, "Zn43–O87": 2.92, "Zn45–O225": 3.74, "Zn46–O69": 2.47, "Zn46–O227": 3.72, "Zn46–O242": 2.88, "Zn50–O78": 3.29, "Zn51–O106": 3.07, "Zn55–O95": 2.98, "Zn58–O73": 3.03, "Zn58–O192": 4.15}, "largest_move_of_a_host_atom_angstrom": {"within 5 Å": 1.45, "beyond": 1.49}, "included_correction_for_periodic_images_eV": 0.12}], "passivated_in_HSE06": [{"charge": "0", "net_spin_moment_mu_B": 0, "atoms": [{"atom": "F246", "bonds_angstrom": {"Zn44": 1.976, "Zn43": 2.002}, "bond_angles_degrees": [115.9], "iao_charge": -0.72}, {"atom": "F247", "bonds_angstrom": {"Ga15": 1.866, "Zn44": 2.0}, "bond_angles_degrees": [118.4], "iao_charge": -0.6}, {"atom": "Ga15", "bonds_angstrom": {"O218": 1.79, "O95": 1.846, "O227": 1.865, "F247": 1.866}, "bond_angles_degrees": [97.7, 100.1, 102.0, 113.9, 118.1, 123.7], "iao_charge": 1.09, "iao_charge_in_the_clean_stack": 1.02}, {"atom": "Zn44", "bonds_angstrom": {"O133": 1.911, "O232": 1.933, "F246": 1.976, "F247": 2.0}, "bond_angles_degrees": [84.6, 87.2, 112.9, 113.4, 120.7, 123.7], "iao_charge": 1.54, "iao_charge_in_the_clean_stack": 1.51}, {"atom": "Zn43", "bonds_angstrom": {"O211": 1.85, "O138": 1.851, "F246": 2.002, "O87": 2.102}, "bond_angles_degrees": [74.7, 91.2, 105.5, 109.6, 133.7, 146.3], "iao_charge": 1.55, "iao_charge_in_the_clean_stack": 1.53}], "distances_across_the_defect_angstrom": {"Ga15–Zn44": 3.32, "Zn44–Zn43": 3.37, "Ga15–Zn43": 4.12}, "new_bonds_angstrom": {"Ga15–F247": 1.87, "Zn43–F246": 2.0, "Zn44–F246": 1.98, "Zn44–F247": 2.0}, "largest_move_of_a_host_atom_angstrom": {"within 5 Å": 0.82, "beyond": 0.24}, "included_correction_for_periodic_images_eV": 0.0, "near_atoms_angstrom": {"F247": [0.29, 0.94, 0.2], "Zn44": [-0.94, -0.33, 1.13], "F246": [-0.53, -1.62, -0.31], "Zn43": [-0.1, -0.83, -2.1], "Ga15": [2.03, 1.11, 0.84], "O218": [2.46, -0.62, 1.05], "O232": [-0.25, -1.7, 2.3], "O133": [-2.77, 0.23, 1.12], "O87": [-2.19, -0.74, -1.94], "O138": [0.4, 0.69, -3.03], "O228": [-1.9, 1.95, -2.07], "O211": [1.1, -2.19, -2.46], "O227": [1.63, 1.99, 2.44], "Ga8": [-2.42, -2.44, -1.3], "O75": [0.75, 3.53, -1.11], "O88": [-1.75, 3.03, 1.83], "Zn47": [-1.38, -3.25, 1.81], "O95": [3.29, 2.23, 0.09], "O187": [-2.77, -2.84, 0.43], "Si156": [0.56, -3.64, -2.22], "O185": [-1.14, -3.65, -1.99]}}], "higher_forms_with_the_passivant": {"charge 0": {"r²SCAN": [{"eV_higher": 0.08, "net_spin_moment_mu_B": 0, "new_bonds_angstrom": {"Ga15–F247": 1.87, "Zn43–F246": 2.0, "Zn44–F246": 1.99, "Zn44–F247": 2.0}, "broken_bonds_angstrom": {"Zn44–O89": 2.65}}, {"eV_higher": 0.11, "net_spin_moment_mu_B": 0, "new_bonds_angstrom": {"Ga15–F246": 2.03, "Ga15–F247": 1.86, "Zn43–F247": 2.08, "Zn44–F246": 1.92}}]}}, "run_times": ["r²SCAN relaxation in our DFT code, 58 runs (244 to 246 atoms): 73 to 1,410 s each on 16 vCPUs (AMD EPYC, Intel Xeon).", "search of the defect's forms with the learned potential PET-MAD, 6 runs (244 to 246 atoms): 237 to 525 s each on 16 vCPUs (AMD EPYC).", "r²SCAN single point with a search for lower states in our DFT code, 10 runs (244 to 246 atoms): 119 to 277 s each on 16 vCPUs (AMD EPYC, Intel Xeon).", "r²SCAN rough single points on the proposed forms in our DFT code, 11 runs (244 to 246 atoms): 44 to 304 s each on 16 vCPUs (AMD EPYC, Intel Xeon).", "relaxations with a learned potential, and not DFT, 14 runs (244 to 246 atoms): 9 to 21 s each on one shared H100.", "HSE06 relaxation in our DFT code, 4 runs (244 to 246 atoms): 22 to 34 s each on one H200.", "HSE06 single point with a search for lower states in our DFT code, 7 runs (244 to 246 atoms): 34 to 49 s each on one H200.", "HSE06 relaxation in our DFT code, 7 runs (244 to 246 atoms): 350 to 883 s each on 16 vCPUs (AMD EPYC, Intel Xeon).", "HSE06 single point with a search for lower states in our DFT code (246 atoms): 762 s on 32 vCPUs (Intel Xeon).", "HISS single point with a search for lower states in our DFT code, 4 runs (244 to 245 atoms): 58 to 61 s each on one H200.", "TASK single point with a search for lower states in our DFT code, 4 runs (244 to 245 atoms): 119 to 236 s each on 16 vCPUs (AMD EPYC).", "HISS single point with a search for lower states in our DFT code (246 atoms): 739 s on 32 vCPUs (AMD EPYC).", "HSE06 relaxation in our DFT code, 2 runs (246 atoms): 17 to 43 s each on one H100."]}